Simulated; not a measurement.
{"formula": "Li2RhCl6", "space_group": "P2_1/c", "property": "effective masses", "method": {"name": "r²SCAN without spin–orbit coupling or phonons, as the bare bands' conductivity masses, averaged over each edge's carriers at 300 K", "program": "The DFT code and BoltzTraP2 26.3.1"}, "notes": ["A carrier's mass is the harmonic mean over directions.", "The distance to the next band is the least at one k-point, among the states within 0.1 eV of the edge.", "The moments are held in their order, which a real crystal may have lost at 300 K. Another order, even of nearly the same energy, can halve or double a heavy mass.", "Values are capped at 50 mₑ. A heavier mass is only rough, and the interpolation's noise can make it far too light.", "The remaining notes are on the crystal's structure and ground state.", "r²SCAN can choose the wrong magnetic order, or give one to a crystal that really has none."], "caution": "Some of these results are doubtful; see the notes after them.", "values": {"electron_mass_mₑ": 21, "electron_masses_by_direction_mₑ": {"along b": 13, "at 24° from the normal to the bc plane": 18, "at 5° from [10−1]": "over 50"}, "electron_density_of_states_mass_mₑ": 14, "effective_density_of_conduction_states_at_300_K_per_cm3": 1.3e+21, "distance_to_the_next_conduction_band_of_its_spin_eV": 0.0, "hole_mass_mₑ": 7.2, "hole_masses_by_direction_mₑ": {"along b": 2.9, "at 2° from a": 18, "at 2° from the normal to the ab plane": "over 50"}, "hole_density_of_states_mass_mₑ": 11, "effective_density_of_valence_states_at_300_K_per_cm3": 9e+20, "distance_to_the_next_valence_band_of_its_spin_eV": 0.0}, "structure": {"cell": {"a": 6.183, "b": 6.636, "c": 11.254, "beta": 122.32}, "sites": [["Li", "4e", 0.3498, 0.1383, 0.8436], ["Rh", "2a", 0, 0, 0], ["Cl", "4e", 0.0946, 0.2061, 0.4299], ["Cl", "4e", 0.2423, 0.6788, 0.4301], ["Cl", "4e", 0.3676, 0.0395, 0.2242]], "relaxed_in": "r²SCAN", "starting_structure": "a calculated one from the Alexandria database"}, "ground_state": {"method": "r²SCAN", "program": "dft", "energy_above_hull_meV_per_atom": 50, "magnetic_order": "antiferromagnetic", "kind_of_order_is_decided_in_this_method": false}, "notes_on_the_results": {"notes": ["Electrons: 13.2 mₑ along b, 18.0 at 24° from the normal to the bc plane and 83 at 5° from [10−1], with a harmonic mean of 20.9. Their density-of-states mass, with all bands and valleys, is 14.1 mₑ. At the edge's own wavevector, the next band of its spin lies 0.02 eV higher. Among the states within 0.1 eV of the edge, that vertical distance falls to zero.", "Holes: 2.90 mₑ along b, 18.0 at 2° from a and 75 at 2° from the normal to the ab plane, with a harmonic mean of 7.25. Their density-of-states mass, with all bands and valleys, is 10.9 mₑ. At the edge's own wavevector, the next band of its spin lies 0.01 eV lower. Among the states within 0.1 eV of the edge, that vertical distance falls to zero.", "The gap of these bands, 0.33 eV, is well under HSE06's, 1.49, so their edges may be other states than the real ones, or have other shapes.", "The magnetic cell is twice as large as the crystal's primitive cell. That folds the bands, so the next band can be the same one, brought from another wavevector.", "The remaining notes are on the crystal's structure and ground state.", "The crystal's relaxation moved far from the starting structure.", "Started from a learned potential's guess instead, DFT relaxes the crystal into another form, with space group Pnnm and 20.98 Å³ per atom, which is 11 meV per atom lower, and which the energy above the hull doesn't count.", "Without a U, the gap in r²SCAN of a compound with moments on an open d shell can be several times too narrow.", "The ground state leaves out spin–orbit coupling, which is strong on Rh, and can change or remove the moments, and with them the order and any gap."], "on_the_method": {"known_error": "We have no test on magnets or on bands as narrow as its electrons' and holes', whose masses depend strongly on the functional, and whose real carriers often hop as small polarons."}}, "run_times": {"this_property": ["r²SCAN single point with band energies, 7 runs (36 atoms, 48 k-points, spin-polarised): from 26 s (bands at 2 k-points) to 3.6 min (bands at 160 k-points) on 16 vCPUs (Intel Xeon), summing to 16 min.", "BoltzTraP2, band interpolation and Boltzmann transport (36 atoms, 22 bands, 177 irreducible k-points): 5 s on 4 vCPUs (AMD EPYC).", "Together these used 4.3 vCPU-hours."]}}